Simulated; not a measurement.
{"formula": "Rb3NpPu3S8", "space_group": "R-3m", "property": "refractive index and optical absorption", "method": {"name": "r²SCAN+rVV10 by independent particles, moved to HSE06's gap, without excitons, local fields, phonons or spin–orbit coupling", "program": "dft", "known_error": "In our test on PbTe, whose gap spin–orbit coupling nearly closes, this method falsely made it a solar cell of 28% efficiency."}, "notes": ["Spin–orbit coupling, which is left out, splits a partly filled f shell, and may change the gap and this spectrum markedly.", "The onsets share the error of HSE06's gap. We have no test on such magnets, and in our tests on four magnetic dioxides of actinides HSE06 missed the measured gap by 0.3 eV on average.", "Coordinates of k are in the reciprocal axes of the conventional cell.", "The remaining notes are on the crystal's structure and ground state.", "A partly filled 5f shell has several states in r²SCAN, and a calculation can end in one that is up to 0.1 eV per atom above the lowest, with another gap and another ranking of the magnetic orders.", "The ground state's moments on neptunium and plutonium are the spins alone, without the orbital moments that spin–orbit coupling brings. The real moments on neptunium and plutonium, and their order, may be quite different, or they may vanish.", "r²SCAN puts the filled 5f levels of neptunium and plutonium too high and the empty ones too low, so the real gap may be much wider than r²SCAN's.", "With spin–orbit coupling a gap in r²SCAN+rVV10 is usually too narrow, so it needn't be nearer the real one than the gap without.", "r²SCAN+rVV10 can choose the wrong magnetic order, or give one to a crystal that really has none."], "caution": "Some of these results are doubtful; see the notes after them.", "values": {"refractive_index_at_long_wavelengths": 2.24, "electronic_permittivity": 5.0, "refractive_index_at_589_nm": 2.66, "refractive_index_at_589_nm_by_polarisation": {"across c": 2.91, "along c": 2.07}, "birefringence_at_long_wavelengths": 0.345, "birefringence_at_589_nm": 0.836, "abbe_number": null, "onset_of_direct_absorption_at_1_per_μm_eV": 2.07, "onset_above_band_gap_eV": 0.24, "onset_of_direct_absorption_at_10_per_μm_eV": 2.43, "direct_absorption_at_589_nm_per_μm": 2.7, "efficiency_of_an_ideal_solar_cell_0.5_μm_thick_by_direct_absorption_percent": 18.3}, "structure": {"cell": {"a": 8.229, "c": 22.963}, "sites": [["Rb", "9d", 0.5, 0, 0.5], ["Np", "3a", 0, 0, 0], ["Pu", "9e", 0.5, 0, 0], ["S", "6c", 0, 0, 0.269], ["S", "18h", 0.1617, 0.8383, 0.0627]], "relaxed_in": "r²SCAN+rVV10", "starting_structure": "a calculated one from the Alexandria database"}, "ground_state": {"method": "r²SCAN+rVV10", "program": "dft", "energy_above_hull_meV_per_atom": 0, "magnetic_order": "ferromagnetic", "kind_of_order_is_decided_in_this_method": false}, "notes_on_the_results": {"notes": ["Spin–orbit coupling takes much of r²SCAN+rVV10's gap, so this spectrum, which lacks it, may be far from the real one.", "Every transition is moved up by 1.55 eV, which makes the least direct gap 2.03 eV, as in HSE06. The band gap in HSE06 is 1.83 eV, and without phonons nothing is absorbed between the two.", "The transition across r²SCAN+rVV10's least direct gap, at the zone-boundary point k = (0, 0, 1.5), is forbidden or nearly so: its Kane energy 2|p|²/m is under 0.01 eV. The first transition at that point whose mean Kane energy is 1 eV or more lies 1.28 eV higher.", "Some polarisation reaches 1 per μm at 2.07 eV, and at 2.51 eV all of them do, a spread of 0.45 eV. By axis, it is first reached at 2.07 eV across c and 2.51 eV along c.", "Up to 9 eV, the mean ε₂, smoothed by 0.1 eV, has peaks of 3.3 at 3.1 eV and 4.7 at 6.8 eV.", "Light of 589 nm lies above the direct gap, so the index there is the real part of a complex one, which we haven't tested and which can change fast with the wavelength. The mean index doesn't rise from 656 nm to 486, where it is 2.45 and 2.28, so it has no Abbe number.", "Sunlight (AM1.5G) offers 19.0 mA/cm² above the band gap of 1.83 eV, of which a film 500 nm thick on a mirror, with no reflection at its front, absorbs 13.1 by direct transitions. With only the radiative loss of a perfect absorber with that gap, a film's efficiency would be 18.3%. That is as uncertain as the absorption near the edge.", "The shift exceeds the gap that it corrects, so the strength of the absorption near the edge is uncertain. Where that absorption is strong, the index is uncertain too, even at long wavelengths. In a magnet one shift for all transitions is crude, and those within an ion's own shell, which colour many such crystals, are missing. With Np and Pu, spin–orbit coupling could lower the edge by anything from almost nothing to about 1.2 eV, and no value from this spectrum is corrected for that. If p, d or f levels of Np and Pu form a band edge, spin–orbit coupling mixes them, which can brighten a weak or forbidden transition, though not one that parity forbids, and can shrink the spread between polarisations. r²SCAN+rVV10 misplaces the f levels of Np and Pu, so the transitions from or to them are unreliable.", "The remaining notes are on the crystal's structure and ground state.", "The magnetic order is undecided, since the lowest states are too close to rank with confidence."]}, "run_times": {"this_property": ["HSE06 single point with band energies, 2 runs (15 atoms, 16 k-points, bands at 2 k-points, spin-polarised): 4.9 to 5.8 min each on 16 vCPUs (Intel Xeon).", "PBEsol+U single point, 2 runs (15 atoms, 9 k-points, spin-polarised): 26 s to 2.1 min each on 4 vCPUs (Intel Xeon).", "PBEsol+U search for the lowest filling of the orbitals (15 atoms, 9 k-points, spin-polarised, light settings): 2.0 min on 4 vCPUs (Intel Xeon).", "r²SCAN+rVV10 single point with independent-particle optics, 2 runs (15 atoms, 100 k-points, spin-polarised): 43 s (1 k-point for the optics, 68 empty bands) and 3.9 min (127 empty bands, k·p interpolation between the k-points) on 16 vCPUs (AMD EPYC).", "Together these used 4.4 vCPU-hours."]}}